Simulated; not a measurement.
{"step": "CH3CH* → CH2CH* + H*", "face": "Al₃Sc(111)", "about": "Part of a network of reactions for the thermal atomic layer deposition of Al3Sc on itself. The slab was cut from the crystal at rev-vdW-DF2's lattice (a = 4.094 Å), and is 7.3 Å thick, with its lowest 50% of atoms held and Al and Sc outermost. In rev-vdW-DF2 it had the lowest surface energy of 9 endings of 5 low-index faces that aren't polar, each in its smallest cell, at chemical potentials midway between those of the film's equilibria with its two neighbouring solids. In rev-vdW-DF2's tests of this slab with Cl, CO and an adatom, a finer k-mesh than the energies' moved an energy of adsorption by up to 0.03 eV (2.3%), a wider cell (where the site was the same) by 0.04 eV (2.8%), and more held layers by 0.11 eV (7.6%), where the percentages are of those energies' mean size.", "method": "Plane-wave PAW DFT in our DFT code. rev-vdW-DF2 made the structures and vibrations, from starts that learned potentials proposed, and r²SCAN+rVV10, optB88-vdW and RPBE are single points on those structures. optB88-vdW is close kin to rev-vdW-DF2, so their agreement shows little, and RPBE has no dispersion, so it binds large fragments too weakly. A star marks what is adsorbed. Each fragment is alone in its cell on a clean face, where a film that grows is crowded and rough. Energies are electronic, with no zero-point energy unless they say so. The slab is Al48Sc16, with its lowest 32 atoms held, in a cell of 1.16 nm² by 25 Å, with a dipole correction. Its k-mesh is 2×2 shifted for structures and 3×3 shifted for energies, which are extrapolated from a Gaussian smearing of 0.2 eV. Each energy had a search for lower electronic states. rev-vdW-DF2's also tested for a magnet, and the other methods have spin only where it found one. Wavenumbers are with the slab held still, so by the reduced mass the stretch of a bond to one of its atoms is too low, by up to about half where that atom is much the lighter. Reactants and products are each at their lowest found, and apart, from runs that aren't among those timed here. Atoms count as bonded within 1.22 times the sum of their covalent radii plus 0.1 Å, and hollows of different stacking aren't told apart.", "search": "The learned potential PET-MAD began 18 scans and 40 guesses with the bonds half made, and refined the lowest, which it also tried at 24 other places. Another learned potential climbed from 32 copies of the lowest tops. DFT tried 2 of the lowest paths, and a lower one may exist. Moves between sites and conformers are taken to be faster than the step. One calculator jumped between all these structures, which is the likely cause of any warning on its trajectory's energy.", "known_errors": ["Against 15 barriers of small molecules on Ru, Rh, Ir and NiAl, derived from measurements (three are those of functionals that match molecular beams, one of them RPBE), the mean absolute error was 0.41 eV (46% of the mean size) in rev-vdW-DF2, 0.50 (55%) in r²SCAN+rVV10, 0.35 (39%) in optB88-vdW and 0.16 (18%) in RPBE. On average rev-vdW-DF2 put the 7 from the gas 0.56 eV (77%) too low, the 5 splittings on the surface 0.29 eV (31%) too low and the 3 recombinations 0.28 eV (22%) too high. In rev-vdW-DF2, 29 differences between them of over 0.2 eV (0.87 on average) were 58% off, and 86% had the right sign. So rev-vdW-DF2 missed our pass mark (0.2 eV and 25%, with differences under 50% off and 85% right in sign). RPBE met it. Trends between faces are barely tested. No measured case had a halogen, a precursor or a large ligand, or was on Mo or a silicide.", "A random 162 steps were searched again on PET-MAD alone, about three times as hard and from another seed. In rev-vdW-DF2 its top was over 0.1 eV lower (about 14% of a typical barrier) in 24, and that much higher in 11. Only 10 of the lower ones were converged saddles that lead to the products, and those were at most 0.5 eV lower.", "As a test of the program alone, VASP made r²SCAN+rVV10 single points on the same structures for 1099 steps of smaller fragments without spin. Its barriers differed from our DFT code's by a mean 0.004 eV (0.6% of their mean size), and by at most 0.03."], "outcome": "The top is a saddle that was converged on DFT's forces, with a negative curvature along its mode. DFT relaxations from its two sides gave the structures before and after it. Those could stop at 0.05 eV/Å, so either may be a shelf and no true minimum.", "top_above_the_reactants_eV": {"rev-vdW-DF2": 1.08, "r²SCAN+rVV10": 1.16, "optB88-vdW": 1.11, "RPBE": 1.17, "range": "0.09 eV, 8% of their mean size (0.08 eV without RPBE)"}, "reaction_energy_eV": {"rev-vdW-DF2": 0.54, "r²SCAN+rVV10": 0.58, "optB88-vdW": 0.53, "RPBE": 0.71, "range": "0.18 eV, 31% of their mean size (0.05 eV without RPBE)", "signs": "agree"}, "rates": {"about": "By transition-state theory, at kT/h over the highest in free energy of the top and the two sides, with no tunnelling, diffusion or count of equivalent paths. Where two fragments meet, a constant is per site, and is to be multiplied by both coverages. The adsorbate's atoms vibrate harmonically on a rigid slab, with imaginary modes and those under 50 cm⁻¹ raised to that, which understates the entropy of what is loosely bound.", "°C": [200, 300, 400], "forward": {"rev-vdW-DF2_zero_point_change_to_the_top_eV": -0.19, "rev-vdW-DF2_prefactor_over_the_top_at_300_°C_per_s": "6.4e+12", "log10_rate_constant_per_s": {"rev-vdW-DF2": [3.3, 5.0, 6.2], "r²SCAN+rVV10": [2.4, 4.3, 5.6], "optB88-vdW": [3.0, 4.7, 6.0], "RPBE": [2.3, 4.2, 5.6], "range": [1.0, 0.8, 0.6], "range_without_RPBE": [0.9, 0.7, 0.6]}}, "backward": {"rev-vdW-DF2_zero_point_change_to_the_top_eV": -0.01, "rev-vdW-DF2_prefactor_over_the_top_at_300_°C_per_s": "1.2e+13", "log10_rate_constant_per_s": {"rev-vdW-DF2": [7.4, 8.4, 9.2], "r²SCAN+rVV10": [6.9, 8.0, 8.8], "optB88-vdW": [6.9, 8.1, 8.8], "RPBE": [8.3, 9.2, 9.8], "range": [1.4, 1.2, 1.0], "range_without_RPBE": [0.5, 0.4, 0.4]}}}, "in_rev-vdW-DF2": {"apart": {"CH3CH*": "C to 2 Al and 1 Sc; C to 1 Sc; H to 1 Sc", "CH2CH*": "C to 2 Al and 1 Sc; C to 1 Al and 1 Sc", "H*": "H to 2 Al and 1 Sc"}, "along_the_path": {"before": {"eV_against_the_top_on_the_structures_mesh": -1.09, "parting_C3–H4_Å": 1.13, "bonded": "C to 2 Al and 1 Sc; C to 1 Sc; H to 1 Sc"}, "top": {"eV_against_the_top_on_the_structures_mesh": 0.0, "parting_C3–H4_Å": 1.71, "bonded": "C to 2 Al and 1 Sc; C to 1 Sc; H to 1 Al and 1 Sc"}, "after": {"eV_against_the_top_on_the_structures_mesh": -0.44, "parting_C3–H4_Å": 2.94, "bonded": "C to 1 Al and 1 Sc; C to 1 Sc; H to 2 Al and 1 Sc"}}, "at_the_top": {"bonds_to_the_slab_Å": {"C1–Al(s)": [2.06, 2.26], "C1–Sc(s)": [2.36], "C3–Sc(s)": [2.33], "H4–Al(s)": [1.98], "H4–Sc(s)": [1.98]}, "own_bonds_Å": {"C1–H2": 1.11, "C1–C3": 1.43, "C3–H5": 1.09, "C3–H6": 1.11}, "bader_charge_e": -1.73, "bader_charges_e": {"C1": -1.16, "H2": 0.02, "C3": -0.18, "H4": -0.47, "H5": 0.05, "H6": 0.01}, "work_function_eV": {"clean": 4.43, "with_it": 4.16}, "d_band_centre_of_the_bonded_atoms_when_clean_eV": 1.95, "largest_move_of_a_slab_atom_Å": 0.15, "wavenumbers_cm-1": "953i 176 231 283 361 396 513 642 758 913 962 1142 1155 1271 1408 2845 2901 3067", "structure_Å": "C1 0.00 0.00 1.40; H2 -0.42 -0.91 1.86; C3 -0.29 1.19 2.13; H4 -1.50 2.03 1.28; H5 -0.93 1.16 3.02; H6 0.47 2.01 2.19; Sc(s) -0.09 1.83 -0.10; Al(s) -1.55 -0.68 -0.10; Al(s) 1.50 -0.60 0.12; Al(s) -2.97 1.87 -0.04"}}, "run_times": ["a search for a fragment's poses with the learned potential PET-MAD (70 atoms): 153 s on 16 vCPUs (AMD EPYC).", "a search for a step's saddles with the learned potential PET-MAD (70 atoms): 578 s on 16 vCPUs (AMD EPYC).", "rev-vdW-DF2 search for a saddle and its ends in our DFT code, with the learned potential PET-MAD choosing the steps (70 atoms): 339 s on 16 vCPUs (AMD EPYC).", "rev-vdW-DF2 relaxation of a slab in our DFT code (64 atoms): 17 s on 16 vCPUs (AMD EPYC).", "rev-vdW-DF2 single point on a slab in our DFT code, with a search for lower electronic states, 3 runs (64 to 70 atoms): 14 to 166 s each on 16 vCPUs (AMD EPYC).", "r²SCAN+rVV10 single point on a slab in our DFT code, with a search for lower electronic states, 2 runs (64 to 70 atoms): 59 to 130 s each on 16 vCPUs (AMD EPYC).", "optB88-vdW single point on a slab in our DFT code, with a search for lower electronic states, 2 runs (64 to 70 atoms): 23 to 29 s each on 16 vCPUs (AMD EPYC).", "RPBE single point on a slab in our DFT code, with a search for lower electronic states, 2 runs (64 to 70 atoms): 12 to 29 s each on 16 vCPUs (AMD EPYC).", "searches for saddles and their ends with a learned potential, and not DFT (70 atoms): 10 s on one shared H100.", "rev-vdW-DF2 force constants of an adsorbate by finite differences in our DFT code (70 atoms): 433 s on 16 vCPUs (AMD EPYC)."]}